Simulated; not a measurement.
{"formula": "Nd2ThPN5", "space_group": "I4/mcm", "property": "band gap", "method": {"name": "HSE06, without phonons or spin–orbit coupling, but for the values that name the coupling", "program": "our DFT code", "known_error": "In our tests on six semiconductors with 4f electrons in the core, HSE06's gap was narrower than the measured one, mostly an edge of absorption, by 0.35 eV on average and by up to 0.6."}, "notes": ["Real 4f levels can lie within the gap, and absorb light below it.", "Coordinates of k are in the reciprocal axes of the conventional cell.", "The remaining notes are on the crystal's structure and ground state.", "Nd is calculated as trivalent, with its 4f electrons held in the core, so their moment and levels are left out. Its PAW file is pslibrary's, regenerated with an added f projector that was set by agreement with VASP.", "The ground state's values with spin–orbit coupling are our DFT code's without it, plus the changes that VASP finds in r²SCAN, since our DFT code can't add it with our PAW files that hold 4f electrons in the core."], "values": {"band_gap_eV": 2.14, "gap_type": "indirect", "valence_top_at": "zone-boundary point k = (0.5, 0.5, 0)", "conduction_bottom_at": "zone-boundary point k = (0, 0, 1)", "least_direct_gap_eV": 2.21, "least_direct_gap_at": "zone-boundary point k = (0.5, 0.5, 0)", "band_gap_with_spin_orbit_eV": 2.13, "least_direct_gap_with_spin_orbit_eV": 2.19}, "structure": {"cell": {"a": 6.686, "c": 10.829}, "sites": [["Nd", "8h", 0.1748, 0.6748, 0], ["Th", "4a", 0, 0, 0.25], ["P", "4b", 0, 0.5, 0.25], ["N", "4c", 0, 0, 0], ["N", "16l", 0.1376, 0.6376, 0.3429]], "relaxed_in": "r²SCAN", "starting_structure": "a calculated one from the Alexandria database"}, "ground_state": {"method": "r²SCAN", "program": "our DFT code", "energy_above_hull_meV_per_atom": 11, "band_gap_eV": 1.51, "band_gap_with_spin_orbit_eV": 1.5, "magnetic_order_without_4f_moments": "none"}, "notes_on_the_results": {"notes": ["The gap with spin–orbit coupling is HSE06's, less the 0.01 eV that the coupling takes from the gap in VASP's r²SCAN on this structure. That is only an estimate. The least direct gap with it is estimated in the same way. The coupling can't be added in our DFT code, since our PAW files with 4f electrons in the core are only scalar-relativistic."]}, "run_times": {"this_property": ["Our DFT code, HSE06 single point with band energies (18 atoms, 75 k-points, bands at 3 k-points): 80 s on 16 vCPUs (AMD EPYC)."]}}